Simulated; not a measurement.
{"material": "amorphous Ta₇₆Ba₁₅Ge₉ oxide", "family": "optical oxide films and glasses", "design": {"base": "Ta", "second": "Ge", "second_percent": 9, "third": "Ba", "third_percent": 15, "fourth": null, "fourth_percent": 0}, "nominal_atomic_percent": {"Ba": 4.64, "Ge": 2.79, "O": 69.04, "Ta": 23.53}, "method": "One cell of this glass, which learned potentials quenched from the melt and DFT then relaxed. One cell's values scatter about the glass's. Springs kept the hot anions from pairing. So fast a quench leaves more disorder than a real glass has, and the composition may really crystallise or unmix. VASP then calculated the cells in r²SCAN+rVV10 at one k-point, without spin. A cell counts as relaxed if no force is over 0.15 eV/Å. A learned potential proposes how the ions follow a strain or a field, and directions in which it slides are pinned. That can leave one cell's modulus a fifth too high. The moduli are Voigt's averages, an upper bound. Neighbours are counted within 1.32 times the cation's usual distance to its three nearest anions, and their means are over the cations. The mean bond length averages each kind of bond's median. The formation energy is from the elements' crystals and molecules, whose runs had their own cutoff and k-meshes, with no correction. The electrons' responses are plain r²SCAN's. The spectrum is of independent electrons on a finer mesh, with the empty bands raised by HSE06's shift. Tauc's line is fitted where α is 30,000 to 200,000 per cm, and no gap is given where it ends well below the cells' lowest transitions. The index is at 633 nm, from ε∞ in a finite field, with that spectrum's dispersion.", "check_against_measurements": {"summary": "Against measurements on dense films and bulk glasses of oxides and oxynitrides, this method's mean error, and its root-mean-square error in a change, were: density 1% low and 5% (45 cases); Young's modulus 18% low and 21% (29 cases); index 1% high and 3% (34 cases); dielectric constant κ 3% low and 37% (76 cases); Tauc gap 13% low and 23% (31 cases, and 1 with no value). Over amorphous materials of all sorts, they were 1% high and 2% for 50 bond lengths, and 1% high and 13% for 53 coordination numbers. No formation energy or thermal conductivity was compared.", "properties": {"density": {"bar": "met", "least_change_taken_as_resolved": "12%"}, "Young's modulus": {"bar": "missed, with an error in a change of 21% (23% among films), against a bar of 11% and 64% for predicting no change", "least_change_taken_as_resolved": "26%"}, "refractive index": {"bar": "missed, with an error in a change of 4.1% among films, against a bar of 3.5% and 19% for predicting no change", "least_change_taken_as_resolved": "7%"}, "dielectric constant κ": {"bar": "missed, with an error in a change of 37% (45% among films), against a bar of 15% and 90% for predicting no change", "least_change_taken_as_resolved": "57%"}, "Tauc gap": {"bar": "missed, with an error in a change of 23%, against a bar of 9% and 39% for predicting no change", "least_change_taken_as_resolved": "26%"}, "mean bond length": {"bar": "missed, with an error in a change of 2.7% among films, against a bar of 2% and 22% for predicting no change", "least_change_taken_as_resolved": "4%"}, "mean coordination number": {"bar": "missed, with an error in a change of 13% (15% among films), against a bar of 10% and 69% for predicting no change", "least_change_taken_as_resolved": "17%"}}}, "atoms_in_the_cell": {"Ba": 5, "Ge": 3, "O": 71, "Ta": 24}, "density_g_per_cm3": 6.675, "youngs_modulus_gpa": 77.748, "mean_coordination": 5.812, "mean_bond_length_angstrom": 2.121, "formation_energy_ev_per_atom": -2.991, "bulk_modulus_gpa": 48.516, "shear_modulus_gpa": 31.53, "failures": [], "structure_from_the_learned_potential": {"cubic_cell_side_angstrom": 11.698, "positions_angstrom": {"Ba": [[2.436, 10.828, 4.071], [4.628, 7.387, 2.642], [8.52, 3.647, 11.385], [10.032, 7.568, 10.341], [3.932, 0.278, 10.032]], "Ge": [[3.451, 2.89, 3.999], [3.628, 7.575, 6.11], [5.361, 8.26, 9.081]], "O": [[11.566, 3.963, 2.26], [1.403, 8.654, 8.137], [9.909, 7.58, 2.944], [3.666, 8.745, 9.792], [0.212, 8.695, 5.651], [4.64, 7.88, 7.51], [8.221, 1.908, 9.122], [6.748, 5.253, 4.013], [8.986, 11.1, 7.865], [7.396, 6.65, 5.983], [7.471, 7.65, 2.742], [6.3, 4.283, 0.776], [3.056, 1.88, 5.502], [5.937, 9.798, 9.691], [7.527, 9.711, 6.197], [9.387, 5.196, 3.571], [4.741, 2.835, 2.758], [5.448, 11.399, 0.349], [7.885, 0.112, 4.169], [9.888, 4.946, 9.36], [9.788, 0.232, 0.756], [10.656, 1.474, 10.026], [0.459, 6.508, 8.97], [9.825, 5.725, 0.772], [3.676, 5.289, 1.584], [9.573, 1.406, 5.965], [0.888, 10.513, 0.632], [0.374, 0.675, 7.405], [9.977, 1.632, 2.936], [2.665, 8.866, 1.935], [0.166, 3.354, 4.978], [4.819, 3.494, 5.33], [7.237, 1.387, 1.802], [1.199, 8.076, 11.141], [10.049, 8.0, 7.661], [4.172, 1.894, 0.517], [0.591, 6.818, 1.648], [5.051, 2.063, 8.081], [7.996, 8.451, 11.649], [3.527, 8.811, 4.972], [10.006, 10.526, 5.418], [7.095, 1.054, 6.79], [2.528, 1.932, 8.341], [5.604, 6.719, 9.966], [7.629, 10.376, 1.529], [2.06, 4.109, 6.946], [11.249, 3.009, 7.584], [0.283, 0.858, 4.409], [7.206, 7.957, 8.436], [10.555, 10.653, 10.212], [3.086, 6.061, 9.407], [10.49, 8.834, 0.81], [6.507, 4.005, 9.373], [2.643, 4.475, 4.229], [4.59, 0.033, 3.07], [0.328, 1.457, 1.142], [7.803, 11.276, 10.579], [0.336, 9.375, 3.127], [2.016, 6.734, 6.314], [0.246, 6.045, 4.111], [9.33, 7.828, 5.195], [11.438, 5.645, 6.733], [1.325, 0.614, 10.32], [9.523, 10.177, 2.942], [4.615, 6.313, 5.36], [2.134, 2.153, 3.02], [4.63, 4.64, 7.571], [0.785, 3.604, 9.715], [5.369, 8.677, 0.568], [7.212, 3.946, 6.705], [4.088, 4.005, 10.71]], "Ta": [[11.354, 1.71, 5.976], [0.222, 2.195, 2.823], [8.309, 11.544, 5.975], [8.217, 8.157, 6.931], [5.321, 0.985, 1.755], [5.931, 4.99, 5.657], [6.52, 9.831, 11.572], [10.557, 9.154, 4.305], [8.724, 0.329, 2.39], [2.171, 7.666, 9.635], [0.228, 7.573, 7.112], [11.494, 0.046, 11.538], [8.833, 8.787, 1.636], [0.978, 8.68, 1.382], [6.876, 2.603, 7.992], [4.852, 5.092, 9.434], [1.179, 5.013, 5.276], [11.46, 4.718, 8.547], [0.655, 1.81, 8.999], [4.552, 3.875, 0.919], [9.146, 0.133, 9.529], [10.879, 5.746, 2.277], [3.508, 2.938, 7.048], [8.282, 6.569, 4.053]]}}, "structure_relaxed_by_dft": {"cubic_cell_side_angstrom": 11.667, "positions_angstrom": {"Ba": [[2.461, 10.818, 4.087], [4.62, 7.314, 2.613], [8.429, 3.691, 11.361], [10.05, 7.578, 10.333], [3.929, 0.268, 9.995]], "Ge": [[3.464, 2.884, 4.0], [3.63, 7.546, 6.08], [5.348, 8.237, 9.067]], "O": [[11.576, 3.956, 2.231], [1.378, 8.66, 8.139], [9.906, 7.575, 2.97], [3.659, 8.716, 9.77], [0.237, 8.715, 5.638], [4.617, 7.891, 7.484], [8.21, 1.882, 9.083], [6.752, 5.238, 3.983], [8.893, 10.994, 7.851], [7.4, 6.627, 5.973], [7.465, 7.64, 2.737], [6.175, 4.383, 0.725], [3.057, 1.86, 5.49], [5.909, 9.795, 9.68], [7.441, 9.68, 6.122], [9.417, 5.183, 3.618], [4.744, 2.854, 2.738], [5.412, 11.352, 0.393], [7.833, 0.122, 4.139], [9.858, 4.934, 9.352], [9.776, 0.207, 0.756], [10.626, 1.44, 9.995], [0.473, 6.485, 8.94], [9.783, 5.743, 0.807], [3.514, 5.252, 1.558], [9.503, 1.402, 5.959], [0.929, 10.479, 0.597], [0.34, 0.645, 7.372], [9.956, 1.643, 2.931], [2.7, 8.868, 1.954], [0.173, 3.328, 4.937], [4.826, 3.462, 5.318], [7.228, 1.415, 1.758], [1.205, 8.038, 11.132], [10.033, 7.992, 7.646], [4.145, 1.876, 0.515], [0.62, 6.805, 1.671], [5.022, 2.064, 8.08], [7.998, 8.448, 11.617], [3.556, 8.77, 4.921], [9.963, 10.522, 5.42], [7.021, 1.036, 6.763], [2.512, 1.899, 8.296], [5.594, 6.686, 9.943], [7.606, 10.356, 1.538], [2.039, 4.101, 6.95], [11.218, 2.995, 7.544], [0.276, 0.831, 4.384], [7.161, 7.972, 8.408], [10.529, 10.581, 10.176], [3.094, 6.045, 9.352], [10.496, 8.813, 0.846], [6.493, 3.966, 9.366], [2.654, 4.471, 4.236], [4.617, 0.075, 3.126], [0.343, 1.436, 1.134], [7.786, 11.248, 10.584], [0.353, 9.396, 3.116], [2.012, 6.722, 6.297], [0.264, 6.06, 4.117], [9.306, 7.845, 5.2], [11.404, 5.638, 6.711], [1.325, 0.594, 10.271], [9.5, 10.167, 2.947], [4.622, 6.275, 5.344], [2.152, 2.153, 3.009], [4.632, 4.626, 7.54], [0.795, 3.584, 9.682], [5.357, 8.599, 0.541], [7.234, 3.935, 6.691], [4.006, 3.945, 10.639]], "Ta": [[11.296, 1.688, 5.949], [0.234, 2.185, 2.816], [8.246, 11.501, 5.946], [8.197, 8.173, 6.916], [5.313, 1.007, 1.773], [5.956, 4.97, 5.636], [6.496, 9.803, 11.559], [10.55, 9.152, 4.302], [8.7, 0.34, 2.377], [2.161, 7.64, 9.609], [0.23, 7.569, 7.092], [11.475, 0.036, 11.491], [8.818, 8.769, 1.649], [1.006, 8.671, 1.393], [6.861, 2.586, 7.967], [4.834, 5.057, 9.417], [1.175, 4.992, 5.275], [11.428, 4.697, 8.522], [0.661, 1.796, 8.951], [4.451, 3.871, 0.894], [9.12, 0.104, 9.5], [10.878, 5.731, 2.297], [3.514, 2.934, 7.028], [8.286, 6.559, 4.058]]}}, "run_times": ["melt and quench on the learned potential PET-MAD-S 1.6 (with VASP's single points, to correct its pressure), 5 runs (100 to 103 atoms): 4,989 to 7,656 s each on 4 vCPUs (Intel Xeon).", "r²SCAN+rVV10 relaxation in VASP, 6 runs (100 to 103 atoms): 1,095 to 6,053 s each on 16 vCPUs (AMD EPYC, Intel Xeon).", "r²SCAN response to a field in VASP, 4 runs (100 to 103 atoms): 1,426 to 3,027 s each on 16 vCPUs (AMD EPYC, Intel Xeon).", "r²SCAN+rVV10 force constants in VASP, 4 runs (100 to 103 atoms): 1,300 to 1,913 s each on 16 vCPUs (AMD EPYC).", "r²SCAN+rVV10 elastic constants in VASP, 6 runs (100 to 103 atoms): 1,489 to 3,212 s each on 16 vCPUs (AMD EPYC).", "HSE06 levels in VASP, 4 runs (100 to 103 atoms): 295 to 582 s each on 16 vCPUs (AMD EPYC, Intel Xeon).", "r²SCAN optical spectrum in VASP, 4 runs (100 to 103 atoms): 852 to 1,301 s each on 16 vCPUs (AMD EPYC, Intel Xeon).", "melt and quench on the learned potential PET-MAD-S 1.6 (101 atoms): 4,493 s on 4 vCPUs (Intel Xeon)."]}